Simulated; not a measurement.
{"formula": "CuGaAl4Se8", "space_group": "P-42m", "property": "surface energy and band edges", "of": {"face": "(1 0 3)", "termination": "2 Se, with 2 Al at 0.39 Å beneath it as cut"}, "method": {"name": "r²SCAN on a slab, with HSE06 for the band edges that are marked so", "program": "dft", "known_error": "In our tests on ten faces, ionisation energies were on average 0.4 eV off in HSE06 and 0.8 in r²SCAN, and up to 1.1 and 1.7 too low (MgO), and seven faces' affinities 0.3 and 0.4 eV off on average, and up to 0.9 and 1.2; the surface energy is untested."}, "notes": ["The band edges are the crystal's own, and leave out the face's states in the gap.", "The cut breaks 3.7 Al–Se (2.37 to 2.46 Å), 1.8 Cu–Se (2.42 Å) and 1.8 Ga–Se (2.43 Å) bonds per nm², for the two new faces together.", "The slab is bare and stoichiometric. A learned potential (PET-OMat) chose its cut and starting positions, from which r²SCAN relaxed it, with its middle held. A reconstruction may have been missed.", "The remaining notes are on the crystal's structure and ground state.", "r²SCAN puts Cu's and Ag's filled d levels too high, so such a compound's gap is typically 0.6 to 1.1 eV too narrow, and can close."], "structure": {"cell": {"a": 5.458, "c": 11.204}, "sites": [["Cu", "1a", 0, 0, 0], ["Ga", "1b", 0.5, 0.5, 0.5], ["Al", "4m", 0, 0.5, 0.246], ["Se", "4n", 0.2366, 0.2366, 0.382], ["Se", "4n", 0.2573, 0.2573, 0.876]], "relaxed_in": "r²SCAN", "starting_structure": "a calculated one, made by putting other elements into a structure from the Materials Project or the Crystallography Open Database and relaxing it with the learned potential PET-OMat", "slab": {"atoms": 84, "thickness_A": 18.5, "surface_cell": {"a": 5.46, "b": 19.84, "gamma": 90.0}}}, "values": {"surface_energy_J_per_m2": 0.58, "ionisation_energy_eV": 5.59, "electron_affinity_eV": 4.3, "ionisation_energy_hse06_eV": 6.19, "electron_affinity_hse06_eV": 4.17, "gap_at_face_eV": 0.76, "filled_surface_states_above_valence_top_eV": 0.33, "empty_surface_states_below_conduction_bottom_eV": 0.2, "tensile_surface_stress_averaged_over_directions_N_per_m": 0.4, "outer_atoms_move_out_from_slab_middle_A": {"Se": {"least": -0.02, "greatest": 0.09}}}, "ground_state": {"method": "r²SCAN", "program": "dft", "energy_above_hull_meV_per_atom": 9, "magnetic_order": "none"}, "notes_on_the_results": {"notes": ["Another cut of this face gives 0.61 J/m²."]}, "run_times": {"this_property": ["The learned potential PET-OMat, first guess at the structure, which DFT may not use (14 atoms): 7 s on 4 vCPUs (Intel Xeon).", "The learned potential PET-OMat, screening and relaxations of candidate slabs, 3 runs (at most 128 atoms): from 81 s (1 face) to 3.9 min (12 faces) on 16 vCPUs (Intel Xeon), summing to 7.3 min.", "r²SCAN relaxation in a fixed cell, 9 runs (cell with vacuum): from 42 s (28 atoms, 6 k-points, 6 steps) to 13 min (168 atoms, 8 k-points, 9 steps) on 16 vCPUs (Intel Xeon), summing to 34 min.", "r²SCAN single point, 6 runs: from 37 s (14 atoms, 40 k-points) to 87 s (14 atoms, 132 k-points) on 4 vCPUs (Intel Xeon), summing to 6.3 min.", "r²SCAN single point, 9 runs: from 26 s (56 atoms, 3 k-points, cell with vacuum) to 15 min (168 atoms, 15 k-points, cell with vacuum) on 16 vCPUs, summing to 33 min.", "r²SCAN single point with band energies, 4 runs (cell with vacuum): from 2.2 min (70 atoms, 8 k-points, bands at 18 k-points) to 30 min (168 atoms, 15 k-points, bands at 9 k-points) on 16 vCPUs (Intel Xeon), summing to 41 min.", "r²SCAN single point with band energies, 2 runs (14 atoms, bands at 1 k-point): 16 s (32 k-points) and 22 s (75 k-points) on 4 vCPUs (Intel Xeon).", "HSE06 single point with band energies (14 atoms, 75 k-points, bands at 2 k-points): 56 s on 16 vCPUs (Intel Xeon).", "HSE06 single point, 3 runs (cell with vacuum): from 70 s (28 atoms, 6 k-points) to 5.6 min (56 atoms, 3 k-points) on 16 vCPUs (Intel Xeon), summing to 8.7 min.", "Together these used 34 vCPU-hours.", "These runs were for 4 cuts of its faces together."]}}